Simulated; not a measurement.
{"formula": "Ba5AgAu2", "space_group": "I4/mcm", "property": "Bader charges", "method": {"name": "r²SCAN, with Bader's analysis of the density", "program": "our DFT code", "known_error": "In our tests on over 100 crystals, our DFT code's and VASP's mean charges of an element differed by 0.01 e in the median, and by about 0.3 e at most, in perchlorates, where our DFT code's match a calculation with all the electrons."}, "notes": ["A Bader charge is not an oxidation state: in a salt it's usually smaller, and in an alloy it also counts how the atoms share the space.", "Our own script averages the atoms' charges, and gives any maximum of the density on a bond between two like atoms of a non-metal or metalloid to those atoms.", "Electrons between the atoms, as in an electride, count as an atom's unless the density has a maximum there.", "The values leave out spin–orbit coupling."], "values": {"mean_charges_e": {"Ba": 0.96, "Ag": -1.66, "Au": -1.54}, "mean_basin_volumes_Å3": {"Ba": 36.3, "Ag": 53.8, "Au": 40.6}, "electrons_outside_the_atoms_per_formula_unit": 0.04}, "structure": {"cell": {"a": 8.793, "c": 16.431}, "sites": [["Ba", "4c", 0, 0, 0], ["Ba", "16l", 0.1682, 0.6682, 0.1382], ["Ag", "4a", 0, 0, 0.25], ["Au", "8h", 0.3741, 0.8741, 0]], "relaxed_in": "r²SCAN", "starting_structure": "a calculated one from the Alexandria database"}, "ground_state": {"method": "r²SCAN", "program": "our DFT code", "energy_above_hull_meV_per_atom": 24, "magnetic_order": "none"}, "notes_on_the_results": {"notes": ["The density has maxima away from the nuclei, whose 0.04 electrons per formula unit belong to no atom."]}, "run_times": {"this_property": ["Our DFT code, r²SCAN single point with Bader charges (16 atoms, 147 k-points): 15 s on 16 vCPUs (AMD EPYC)."]}}